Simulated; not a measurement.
{"formula": "Nb2CoP", "space_group": "P2_1/m", "property": "magnetic ground state among collinear orders", "method": {"name": "r²SCAN", "program": "dft", "known_error": "On metals of V to Ni other than oxides and halides in our tests, it told rightly whether a magnet has a net moment or is an antiferromagnet in 82 of 96, made strong magnets' net moments 14% too large on average, and gave moments to 13 of 22 that have no magnetic order. Its competing phases and elements may have used any of our builds. Put on one zero, their energies agreed within 0.13 meV per atom in nine of ten, but about one magnetic run in fifty ended in another state."}, "notes": ["The moments are spins alone, and a site's is that within a sphere whose radius is about 0.4 of its atom's shortest bond.", "A label such as Nb1 counts that element's sites, in the structure's order.", "The polarisation is averaged over about 0.1 eV.", "Moments that are too large can reverse the polarisation's sign, as they do in iron.", "r²SCAN puts the magnetic metals Cr, Fe and Co too low in energy beside many of their compounds, so one that has been made can seem unstable, most of all where that element is among its competing phases.", "In our tests r²SCAN made most magnetic metals' net moments too large, a few by over half. A weak moment can be several times too large, and even a large one may not be real."], "caution": "Some of these results are doubtful; see the notes after them.", "values": {"magnetic_order": "ferromagnetic", "kind_of_order_is_decided_in_this_method": false, "net_moment_μB_per_formula_unit": 0.65, "magnetisation_T": 0.13, "site_moments_μB": {"Nb1": 0.05, "Co": 0.57}, "spin_polarisation_at_fermi_level_percent": 11, "list_of_orders": [{"order": "parallel spins", "energy_meV_per_magnetic_atom": 0}, {"order": "spins opposed in half of the Co–Co pairs at 3.52 Å, 1/4 at 4.11 Å, 1/4 at 4.25 Å and half at 7.06 Å", "energy_meV_per_magnetic_atom": 5.3}, {"order": "spins opposed in none of the Co–Co pairs at 3.52 Å, none at 4.11 Å, all at 4.25 Å and all at 7.06 Å", "energy_meV_per_magnetic_atom": 7.6}, {"order": "spins opposed in all of the Co–Co pairs at 3.52 Å, half at 4.11 Å, half at 4.25 Å and none at 7.06 Å", "energy_meV_per_magnetic_atom": 8.8}]}, "structure": {"cell": {"a": 4.967, "b": 3.515, "c": 7.062, "beta": 110.52}, "sites": [["Nb", "2e", 0.225, 0.25, 0.4262], ["Nb", "2e", 0.7247, 0.25, 0.9264], ["Co", "2e", 0.6439, 0.25, 0.2925], ["P", "2e", 0.144, 0.25, 0.7866]], "relaxed_in": "r²SCAN", "starting_structure": "a calculated one from the Alexandria database"}, "ground_state": {"method": "r²SCAN", "program": "dft", "energy_above_hull_meV_per_atom": 13}, "notes_on_the_results": {"notes": ["By their coarse meshes of k-points, the list's energies can be several meV off.", "The magnetic order is undecided, since the lowest states are too close to rank with confidence. One of them has opposed spins and no net moment, and the values are for another.", "This is the lowest state found from 14 collinear starts. The list's distances and energies, per Co, are from rougher runs with fewer k-points, on the structure relaxed from parallel spins. With the two compared states relaxed and with the full k-points, the best other state of short period (spins opposed in none of the pairs at 3.52 Å, none at 4.11 Å, all at 4.25 Å and all at 7.06 Å) lies 7.1 meV per Co higher. An order that turns over less often, as with two layers up and two down, or unevenly, as with one spin in four, lies closer to parallel spins, at +3.7 meV per Co with the full k-points, but isn't counted as the best other state. The list leaves out further states, from +10.3 up."]}}